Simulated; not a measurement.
{"formula": "NiAsP", "space_group": "Pmn2_1", "property": "plasma frequency and Fermi velocity", "method": {"name": "r²SCAN", "program": "The DFT code and BoltzTraP2 26.3.1", "known_error": "In our tests on 28 metals, its plasma frequencies missed the measured ones by 13% in the median and were mostly too high, most of all in the magnets Fe and FeSn, at 1.7 and 2.6 times the measured."}, "notes": ["BoltzTraP2 interpolated the bands from 375 irreducible k-points. The sums over the Fermi surface are at 300 K, without spin–orbit coupling. The plasma frequency is Drude's, unscreened. All electrons are taken to have one mean free path λ, which isn't calculated. Correlations that make electrons heavier are left out."], "structure": {"cell": {"a": 3.512, "b": 4.56, "c": 5.609}, "sites": [["Ni", "2a", 0, 0.2321, 0], ["As", "2a", 0, 0.4512, 0.3785], ["P", "2a", 0, 0.0453, 0.6302]], "relaxed_in": "r²SCAN", "starting_structure": "a calculated one, made by putting other elements into a structure from the Materials Project or the Crystallography Open Database and relaxing it with the learned potential PET-OMat"}, "values": {"plasma_frequency_eV": 3.45, "rms_fermi_velocity_1e5_m_per_s": 4.63, "resistivity_times_mean_free_path_1e-16_ohm_m2": 21.3, "lowest_plasma_frequency_eV": 3.13, "highest_plasma_frequency_eV": 3.97, "resistivity_times_mean_free_path_along_best_axis_1e-16_ohm_m2": 18.2, "resistivity_times_mean_free_path_along_worst_axis_1e-16_ohm_m2": 25.3}, "ground_state": {"method": "r²SCAN", "program": "dft", "energy_above_hull_meV_per_atom": 21, "magnetic_order": "none"}, "notes_on_the_results": {"notes": ["The plasma frequency is 3.97 eV along a, 3.20 along c and 3.13 along b, with a root mean square of 3.45. On their own k-mesh, these sums have 0.32 states per eV and atom at the Fermi level.", "The resistivity times λ is 18.2 × 10⁻¹⁶ Ω m² along a, 21.7 along c and 25.3 along b, with a harmonic mean of 21.3."]}, "run_times": {"this_property": ["r²SCAN single point with band energies, 2 runs (6 atoms, 480 k-points): 18 s (bands at 156 k-points) and 31 s (bands at 320 k-points) on 4 vCPUs (AMD EPYC).", "r²SCAN single point with band energies (6 atoms, 480 k-points, bands at 375 k-points): 9 s on 16 vCPUs (AMD EPYC).", "BoltzTraP2, band interpolation and Boltzmann transport, 2 runs (6 atoms, 6 bands): 6 s (156 irreducible k-points) and 6 s (375 irreducible k-points) on 4 vCPUs (AMD EPYC).", "Together these used 6.5 vCPU-minutes."]}}